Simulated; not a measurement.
{"formula": "Ba2BiTaO6", "space_group": "C2/m", "property": "point defect", "of": {"defect": "Ba on Bi's site"}, "method": {"name": "r²SCAN supercell at one k-point, searched from several starting structures in PBEsol, relaxed in VASP, given its energies by single points in our DFT code, corrected for its size, and set against HSE06's band edges", "program": "VASP 6.6.1 for the supercells' structures, with our DFT code for their energies, our DFT code for the band edges and the permittivity, and pydefect 0.10.1 for the correction", "known_error": "This sort of defect wasn't checked systematically, but donors' levels deeper than 0.1 eV were 0.4 eV from measured ones on average, and anion vacancies' 0.6 eV, and localised holes were up to 0.8 eV too deep; formation energies were 0.5 eV off for Schottky and Frenkel pairs, nearly all in halides, and a like calculation of neutral oxygen vacancies was 0.8 eV off. All those tests but the oxygen vacancies' had VASP's energies for the supercells, and not our DFT code's. The cells weren't relaxed again in our DFT code, which would usually change the energies only slightly."}, "notes": ["Charges from +1 to −1 were calculated, in a supercell of 60 atoms whose images lie 10.5 Å apart. There, at one mean-value k-point, away from Γ, VASP relaxed nine defect structures with PBEsol, and then, with r²SCAN, the best at each charge that the defect held. A relaxation stops, often at its first step in the second functional, once it is predicted to gain under 4 meV more in the first or 8 meV in the second, and that gain is counted. One that runs out of steps may have up to 50 meV left. The size correction (after Kumagai and Oba) uses a static permittivity of 86 to 122 by axis.", "This Ba has no valence electron left to give once the defect's charge is −1, so at +1 the further holes are on the host's atoms. Only the nearest neighbours are listed, so longer bonds may be left out. In such a compound of Bi and Ta, HSE06's gap may be too wide as well as too narrow, and the levels' depths err with it. The edges' error also passes into the formation energies of charged states, and of those with a shallow or localised carrier.", "The remaining notes are on the crystal's structure and ground state.", "With spin–orbit coupling a gap in r²SCAN is usually too narrow, so it needn't be nearer the real one than the gap without."], "caution": "Some of these results are doubtful; see the notes after them.", "structure": {"cell": {"a": 10.462, "b": 6.046, "c": 6.11, "beta": 125.29}, "sites": [["Ba", "4i", 0.2488, 0, 0.7442], ["Bi", "2a", 0, 0, 0], ["Ta", "2d", 0, 0.5, 0.5], ["O", "4i", 0.2712, 0, 0.2073], ["O", "8j", 0.0347, 0.2678, 0.3073]], "relaxed_in": "r²SCAN", "starting_structure": "a calculated one from the Materials Project"}, "values": {"host_band_gap_eV": 3.53, "stable_charges": null, "transition_levels": [{"charges": "0/-1", "above_valence_band_eV": null, "below_conduction_band_eV": null}], "formation_energy_with_fermi_level_at_valence_band_top_eV": {"0": null, "-1": 1.23}, "formation_energy_with_fermi_level_in_mid_gap_eV": -0.54, "growth_for_these_energies": {"favours_the_defect": "most", "chemical_potentials_from_elements_at_0_K_eV": {"Ba": -4.87, "Bi": -1.72}, "in_equilibrium_with": ["the phases into which the crystal would decompose, in its place", "solid Ba₂Bi₂O₅ from the Materials Project", "solid BaBi₂O₄ (structure by analogy)", "solid BaBiO₃ from the Materials Project"]}, "opposite_growth": {"chemical_potentials_from_elements_at_0_K_eV": {"Ba": -3.73, "Bi": 0.0}, "in_equilibrium_with": ["the phases into which the crystal would decompose, in its place", "elemental Bi", "solid Ba₂Bi₂O₅ from the Materials Project", "solid BaBi₂O₄ (structure by analogy)"], "adds_to_formation_energy_eV": 0.57}, "unpaired_electrons": {"0": 1, "-1": 0}}, "ground_state": {"method": "r²SCAN", "program": "our DFT code", "energy_above_hull_meV_per_atom": 10, "magnetic_order": "none"}, "notes_on_the_results": {"notes": ["The perfect crystal gains by a distortion that a defect or a carrier set off in another calculation, so it is probably unstable at 0 K, and these numbers are for the undistorted form.", "Aligned by the mean electrostatic potential, HSE06's valence-band top lies 0.50 eV below r²SCAN's, and its conduction-band bottom 0.20 eV above r²SCAN's, whose gap is 2.84 eV with the supercell's settings. These values leave out spin–orbit coupling, which narrows the ground state's gap by 0.59 eV. Unless it is said below, a deep level stays put while those edges move, so its depth changes by that edge's shift.", "The formation energies and levels are from single points in our DFT code with r²SCAN, at the same k-point, on the structures that VASP relaxed: the perfect cell's and the defect's at charges of +1 and −1, and also as the trapped hole distorts it. The elements' energies are our DFT code's too, as the chemical potentials are. The structures, the spins and the orbitals that decide which states count are VASP's. So are r²SCAN's own gap and band edges above.", "At a charge of −1, it has 6 O at 2.52 Å, where Bi had 6 O at 2.34 Å. At a charge of +1, it has 6 O at 2.52 Å, where Bi had 6 O at 2.34 Å.", "These energies put the crystal 10 meV per atom above its competing phases of other formulas, which is within the functional's error, so it is taken as level with them, which narrows the chemical potentials' range or fixes them.", "These further numbers aren't settled. The distortion that traps the hole costs 1.64 eV, so that its light would peak at 1.77 eV.", "The charge 0 misses being stable by 0.40 eV. But its hole is taken to move with the valence-band top from r²SCAN to HSE06, which adds 0.50 eV, while those at +1 aren't, in much the same structure. So it may be stable, and its energy and levels aren't settled. Whether a charge more positive than 0 is stable isn't known, since that turns on an energy that this method can't give.", "These numbers aren't settled, and are only for information. The charges that came out stable are +1 and −1. A localised carrier's energy is from an orbital of the distorted cell without it, and moves with its band edge from r²SCAN to HSE06.", "O₂ is taken as no richer than at 1000 K and 1 bar, and all else is at 0 K. With the Fermi level less than 2.30 eV below the conduction-band bottom its energy is below zero, so it would form until it had pushed the Fermi level back.", "At one or more charges, the potentials at the distant atoms, on which the correction for the supercell's size is aligned, disagree among themselves. So that correction is unusually uncertain there, and the values that it's likeliest to spoil aren't given.", "The remaining notes are on the crystal's structure and ground state.", "Without spin–orbit coupling, a wide gap in r²SCAN of an oxide of Bi is typically within about 10% of the measured edge of absorption."]}, "run_times": {"this_property": ["Our DFT code, r²SCAN single point, 5 runs: from 7 s (10 atoms, 4×4×4 k-mesh) to 33 s (60 atoms, 1 k-point, charged cell) on 4 vCPUs, summing to 99 s.", "Our DFT code, HSE06 single point with band energies (10 atoms, 4×4×4 k-mesh, bands at 1 k-point): 62 s on 16 vCPUs (AMD EPYC).", "Our DFT code, r²SCAN single point with band energies, 2 runs (10 atoms, 5×5×5 k-mesh): 13 s (bands at 4 k-points) and 15 s (bands at 16 k-points) on 4 vCPUs.", "Our DFT code, r²SCAN DFPT Γ-point phonons, permittivity and Born charges with their ground state (10 atoms, 105 k-points, further k-points of its own for the field's response): 30 s on 16 vCPUs (AMD EPYC).", "Our DFT code, r²SCAN DFPT Γ-point phonons with their ground state (10 atoms, 7×7×7 k-mesh): 33 s on 16 vCPUs (AMD EPYC).", "pydefect, finite-size charge corrections, 12 runs: 2 to 3 s each on 4 vCPUs, summing to 26 s.", "Its runs, timed or not, include those on the perfect crystal, and any on an element, but not those behind its hull of competing phases."]}}